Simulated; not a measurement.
{"formula": "KBaNbSe4", "space_group": "P2_1/m", "property": "refractive index and optical absorption", "method": {"name": "r²SCAN+rVV10 by independent particles, moved to HSE06's gap, without excitons, local fields, phonons or spin–orbit coupling", "program": "dft", "known_error": "In our tests on 54 crystals with direct gaps over 1.2 eV, it missed the refractive index measured below the gap by 3% on average, while Abbe numbers were about a quarter too high, and absorption near the edge was often only half the measured."}, "notes": ["The onsets share the error of HSE06's gap. In our tests on 150 semiconductors to which it gave 1 to 4 eV, HSE06 missed the measured gap by 0.3 eV on average, and was up to about 1 eV too narrow in ionic ones.", "The remaining notes are on the crystal's structure and ground state.", "The gap in r²SCAN+rVV10 is typically 20 to 30% too narrow, by our tests."], "values": {"refractive_index_at_long_wavelengths": 2.37, "electronic_permittivity": 5.62, "refractive_index_at_589_nm": 2.61, "refractive_index_at_589_nm_by_polarisation": {"nearly perpendicular to the ab plane": 2.53, "at 5° from a": 2.64, "along b": 2.66}, "birefringence_at_long_wavelengths": 0.084, "birefringence_at_589_nm": 0.137, "abbe_number": null, "onset_of_direct_absorption_at_1_per_μm_eV": 2.75, "onset_above_band_gap_eV": 0.3, "onset_of_direct_absorption_at_10_per_μm_eV": 2.91, "direct_absorption_at_589_nm_per_μm": 0, "efficiency_of_an_ideal_solar_cell_0.5_μm_thick_by_direct_absorption_percent": 7.3}, "structure": {"cell": {"a": 7.315, "b": 7.144, "c": 9.146, "beta": 108.02}, "sites": [["K", "2e", 0.2098, 0.25, 0.4253], ["Ba", "2e", 0.2734, 0.25, 0.9522], ["Nb", "2e", 0.7015, 0.25, 0.7908], ["Se", "2e", 0.8767, 0.25, 0.0615], ["Se", "2e", 0.9099, 0.25, 0.6343], ["Se", "4f", 0.4875, 0.5118, 0.737]], "relaxed_in": "r²SCAN+rVV10", "starting_structure": "a calculated one from the Alexandria database"}, "ground_state": {"method": "r²SCAN+rVV10", "program": "dft", "energy_above_hull_meV_per_atom": 0, "magnetic_order": "none"}, "notes_on_the_results": {"notes": ["Every transition is moved up by 0.49 eV, which makes the least direct gap 2.47 eV, as in HSE06. That is also its band gap, to within 0.02 eV.", "The transition across r²SCAN+rVV10's least direct gap, at Γ, is forbidden or nearly so: its Kane energy 2|p|²/m is under 0.01 eV. The first transition at that point whose mean Kane energy is 1 eV or more lies 0.46 eV higher.", "Some polarisation reaches 1 per μm at 2.73 eV, and at 2.90 eV all of them do, a spread of 0.17 eV. The first polarisation lies along b and the last at 50° from a, 90° apart.", "Up to 9 eV, the mean ε₂, smoothed by 0.1 eV, has peaks of 6.1 at 3.5 eV, 6.6 at 4.5 eV and 5.7 at 5.9 eV.", "The mean index rises by 0.2821 from 656 to 486 nm, for an Abbe number of 5.7, which doesn't count, since the crystal absorbs at or near those wavelengths.", "Sunlight (AM1.5G) offers 6.9 mA/cm² above the band gap of 2.45 eV, of which a film 500 nm thick on a mirror, with no reflection at its front, absorbs 3.7. With only the radiative loss of a perfect absorber with that gap, a film's efficiency would be 7.3%."]}, "run_times": {"this_property": ["HSE06 single point with band energies (14 atoms, 24 k-points, bands at 6 k-points): 18 s on 16 vCPUs (AMD EPYC).", "r²SCAN+rVV10 single point with independent-particle optics (14 atoms, 36 k-points, 18-point k-mesh for the optics, 195 bands, k·p interpolation between the k-points): 95 s on 4 vCPUs (Intel Xeon).", "r²SCAN+rVV10 single point with independent-particle optics (14 atoms, 36 k-points, 1 k-point for the optics, 48 empty bands): 51 s on 4 vCPUs (Intel Xeon).", "Together these used 15 vCPU-minutes."]}}